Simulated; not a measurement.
{"formula": "Ba2CaIn2Bi4", "space_group": "C2/m", "property": "Bader charges", "method": {"name": "r²SCAN+rVV10, with Bader's analysis of the density", "program": "our DFT code", "known_error": "In our tests on over 100 crystals, our DFT code's and VASP's mean charges of an element differed by 0.01 e in the median, and by about 0.3 e at most, in perchlorates, where our DFT code's match a calculation with all the electrons."}, "notes": ["Sites are numbered by element in the order of the structure's list, and are given only where an element's atoms differ by 0.05 e or more.", "A Bader charge is not an oxidation state: in a salt it's usually smaller, and in an alloy it also counts how the atoms share the space.", "Our own script averages the atoms' charges, and gives any maximum of the density on a bond between two like atoms of a non-metal or metalloid to those atoms.", "Electrons between the atoms, as in an electride, count as an atom's unless the density has a maximum there.", "The values leave out spin–orbit coupling."], "values": {"mean_charges_e": {"Ba": 1.28, "Ca": 1.38, "In": 0.14, "Bi": -1.05}, "charges_of_unlike_sites_e": {"Bi1": -0.96, "Bi2": -1.14}, "mean_basin_volumes_Å3": {"Ba": 30.1, "Ca": 15.6, "In": 27.2, "Bi": 45.6}}, "structure": {"cell": {"a": 17.113, "b": 5.124, "c": 7.607, "beta": 110.37}, "sites": [["Ba", "4i", 0.1317, 0, 0.6046], ["Ca", "2a", 0, 0, 0], ["In", "4i", 0.3371, 0, 1.0022], ["Bi", "4i", 0.2071, 0, 0.2112], ["Bi", "4i", 0.492, 0, 0.7227]], "relaxed_in": "r²SCAN+rVV10", "starting_structure": "a calculated one from the Alexandria database"}, "ground_state": {"method": "r²SCAN+rVV10", "program": "our DFT code", "energy_above_hull_meV_per_atom": 0, "magnetic_order": "none"}, "notes_on_the_results": {"notes": ["The remaining notes are on the crystal's structure and ground state.", "Spin–orbit coupling takes the ground state's density of states at the Fermi level from 0.20 to 0.25 per eV per atom."]}, "run_times": {"this_property": ["Our DFT code, r²SCAN+rVV10 single point with Bader charges (9 atoms, 315 k-points): 17 s on 16 vCPUs (AMD EPYC)."]}}